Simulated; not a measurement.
{"formula": "TlPbGeTe3", "space_group": "P2_1/m", "property": "relaxed structure and formation energy", "method": {"name": "r²SCAN+rVV10", "program": "dft"}, "notes": ["The values with spin–orbit coupling rest on a further run, with no atom moved. All the others leave it out. In our tests on four compounds of Pb, formation energies lay 0.12 eV per atom below measured enthalpies on average without the coupling, and 0.03 below with it.", "The hull is built from a list of measured and predicted phases of these elements, in the same method. Most of those were relaxed by a learned potential and then loosely by DFT, which in a few left the potential's cell as it was.", "Without spin–orbit coupling, which lowers free atoms of Tl, Pb, Bi and Po, the cohesive energy is too high.", "The states at the Fermi level are averaged over about 0.1 eV.", "A label such as Te1 counts that element's sites, in the structure's order.", "Our list of phases has no other structure of this formula, so none was compared."], "structure": {"cell": {"a": 8.546, "b": 4.901, "c": 9.815, "beta": 101.6}, "sites": [["Tl", "2e", 0.2295, 0.25, 0.2608], ["Pb", "2e", 0.6765, 0.25, 0.1032], ["Ge", "2e", 0.1006, 0.25, 0.6163], ["Te", "2e", 0.0566, 0.25, 0.8745], ["Te", "2e", 0.5228, 0.25, 0.7941], ["Te", "2e", 0.796, 0.25, 0.4593]], "relaxed_in": "r²SCAN+rVV10", "before_relaxation": {"source": "a calculated one from the Alexandria database", "space_group": "P2_1/m", "cell": {"a": 8.725, "b": 4.94, "c": 9.967, "beta": 102.17}, "sites": [["Tl", "2e", 0.234, 0.25, 0.2574], ["Pb", "2e", 0.6791, 0.25, 0.1022], ["Ge", "2e", 0.1006, 0.25, 0.6185], ["Te", "2e", 0.0541, 0.25, 0.8766], ["Te", "2e", 0.5149, 0.25, 0.7949], ["Te", "2e", 0.797, 0.25, 0.4586]]}}, "values": {"formation_energy_eV_per_atom": -0.219, "energy_above_hull_meV_per_atom": 79, "cohesive_energy_eV_per_atom": 3.06, "band_gap_eV": 0.0, "states_at_fermi_level_per_eV_per_atom": 0.15, "unenhanced_sommerfeld_coefficient_mJ_per_K2_per_mol_of_atoms": 0.36, "density_g_per_cm3": 7.15, "volume_Å3_per_atom": 33.56, "magnetic_order": "none", "formation_energy_with_spin_orbit_eV_per_atom": -0.171, "band_gap_with_spin_orbit_eV": 0.0, "states_at_fermi_level_with_spin_orbit_per_eV_per_atom": 0.16, "dimensions_of_bonding": 3, "is_polar": false, "nearest_neighbours_Å": {"Ge–Te": 2.64, "Pb–Te": 3.05, "Tl–Te": 3.35}, "neighbours": {"Tl": "7 Te at 3.35 to 3.78 Å [1 more Te at 4.52 Å]", "Pb": "6 Te at 3.05 to 3.44 Å [PbTe₆ octahedron, uneven bonds, angles 76 to 103°]", "Ge": "4 Te (1 at 2.64, 1 at 2.75 and 2 at 2.76 Å) [GeTe₄, with angles of 100, 104, 112 and 125°]", "Te1": "1 Ge at 2.64 Å, 2 Pb at 3.32 Å and 3 Tl (2 at 3.53 and 1 at 3.78 Å)", "Te2": "3 Pb (1 at 3.05 and 2 at 3.26 Å) and 2 Tl at 3.35 Å", "Te3": "3 Ge (1 at 2.75 and 2 at 2.76 Å), 1 Pb at 3.44 Å and 2 Tl at 3.72 Å"}, "shortest_distances_of_other_pairs_Å": {"Ge–Ge": 3.55, "Tl–Ge": 3.86, "Pb–Ge": 3.89}, "lowest_mixture_of_other_formulas": [{"formula": "Tl2GeTe3", "space_group": "Pnma", "share_of_atoms": 0.5, "formation_energy_eV_per_atom": -0.247, "structure_is_from": "the Materials Project"}, {"formula": "PbTe", "space_group": "Fm-3m", "share_of_atoms": 0.333, "formation_energy_eV_per_atom": -0.489, "structure_is_from": "the Materials Project"}, {"formula": "GeTe", "space_group": "R-3m", "share_of_atoms": 0.167, "formation_energy_eV_per_atom": -0.069, "structure_is_from": "Alexandria"}], "energy_above_that_mixture_meV_per_atom": 79}, "notes_on_the_results": {"notes": ["DFT reaches this structure both by itself and after a learned potential has taken the relaxation's first steps. No distortion of lower symmetry was looked for, except any that an order of spins or orbitals brings, so the crystal may be unstable against one.", "Through its 7 Te, Tl shares faces with 2 Tl, edges with 2 Tl, 4 Pb and 3 Ge, and corners with 6 Pb and 3 Ge. Through its 6 Te, Pb shares edges with 4 Tl, 4 Pb and 2 Ge, and corners with 6 Tl and 1 Ge. Through its 4 Te, Ge shares edges with 3 Tl, 2 Pb and 2 Ge, and corners with 3 Tl, 1 Pb and 2 Ge (Ge–Te–Ge 125°).", "The formation energy is relative to hcp Tl, fcc Pb, diamond Ge and trigonal Te.", "No moments survive from a start with parallel spins.", "Its electrons could fill whole bands, but these overlap the next by at least 1.64 eV."], "on_the_method": {"known_error": "On compounds with a large volume per atom in our tests, it missed measured formation enthalpies by 0.06 eV per atom and volumes by 1.7% on average. Its competing phases and elements may have used any of our builds. Put on one zero, their energies agreed within 0.13 meV per atom in nine of ten, but about one magnetic run in fifty ended in another state."}}, "run_times": {"relaxation_and_ground_state": ["The learned potential PET-MAD, first guess at the structure, which DFT may not use (12 atoms): 10 s on 4 vCPUs (AMD EPYC).", "r²SCAN+rVV10 single point, 2 runs (12 atoms, 24 k-points, spin-polarised): 28 s each on 4 vCPUs (Intel Xeon).", "r²SCAN+rVV10 single point, 2 runs (12 atoms, 80 k-points, light settings): 7 s and 10 s (spin-polarised) on 16 vCPUs (Intel Xeon).", "r²SCAN+rVV10 relaxation, 4 runs (12 atoms): from 15 s (36 k-points, 6 steps) to 70 s (210 k-points, 8 steps) on 16 vCPUs (Intel Xeon), summing to 2.4 min.", "r²SCAN+rVV10 single point with band energies (12 atoms, 120 k-points, bands at 181 k-points): 23 s on 16 vCPUs (Intel Xeon).", "r²SCAN+rVV10 single point with density of states (12 atoms, 50 k-points, 400-point k-mesh for the density of states): 20 s on 16 vCPUs (Intel Xeon).", "r²SCAN+rVV10+SOC single point with density of states (12 atoms, 50 k-points, 400-point k-mesh for the density of states): 66 s on 16 vCPUs (Intel Xeon).", "Together these used 76 vCPU-minutes."]}}